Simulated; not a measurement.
{"material": "amorphous SiO₂/largely crystalline HfO₂ with an oxide layer of 75% Ti and 25% Ta", "family": "dipole layers between amorphous silica and largely crystalline hafnia", "design": {"dopant": "Ti", "codopant": "Ta", "share": 25}, "added_cations_1e14_per_cm2": {"Ta": 1.81, "Ti": 5.44}, "method": "Learned potentials made this structure. NEP89 quenched the two films, and PET-MAD relaxed them, and then, with every mass set to 25 u, melted the middle of the stack at 5000 K, held it at 3200 K for 4.5 ps, cooled it to 1400 K in 9 ps and then to 100 K, and relaxed it. r²SCAN at 500 eV (PAW, Γ point, dipole correction) then relaxed it for up to 12 steps, towards 0.12 eV/Å. Atoms tagged 0 stayed where the potentials put them, and those tagged 2 moved as one body. The undoped stacks' and crystalline oxides' values were calculated beforehand in the DFT code, with the same PAW files. A threshold shift is the vacuum step of a blank, which is the same stack with a layer of HfO₂, less this stack's.", "check_against_measurements": "This method missed its check: for six elements, differences between mean shifts were 0.32 V off, where 0.25 was allowed and predicting no change gives 0.44. That supports a large change's direction, and not its size. The other quantities are unchecked. Measured with Ti alone, in other stacks: about +0.25 V for 1 nm of its oxide (Maeng et al., Applied Physics Letters 96, 082905, 2010).", "limits": "There is no silicon channel, gate metal or fixed charge, and the layer was put at the interface by hand. The potentials have no explicit long-range electrostatics. PET-MAD's energies favour large dipoles more than r²SCAN's do, so it probably exaggerates differences between layers. The slab's free faces can set its gap. The melt's height is fixed by an assumed volume for each oxide, which the added thickness mostly repeats.", "note": "This is one small glass. Its step scatters from glass to glass by 0.6 to 1.2 V, depending on the layer, so only the mean of many is a prediction. A state's shares are as the DFT code divides it among the atoms, and another division would give other shares.", "zero_of_the_shifts": "The blank only adds HfO₂ to HfO₂, which should shift nothing, yet its vacuum step lies 0.26 ± 0.05 V from that of the stack with no layer, for an unknown cause. So the zero of these shifts is unsure by about that much, and those from the blank were mostly more negative than the measured ones.", "threshold_shift_of_all_cells_V": {"mean": -0.002, "standard_error": 0.066, "cells": 128, "mean_from_the_stack_with_no_layer": 0.263}, "r2SCAN": {"vacuum_step_hafnia_less_silica_eV": -1.55, "slab_gap_eV": 3.437, "highest_filled_state_shares": {"O": 0.95, "Si": 0.0, "Hf": 0.03, "Ta": 0.0, "Ti": 0.01}, "lowest_empty_state_shares": {"O": 0.19, "Si": 0.01, "Hf": 0.02, "Ta": 0.0, "Ti": 0.78}, "threshold_shift_V": 0.582, "largest_force_left_eV_per_angstrom": 0.112, "dopants": {"Ta": {"effective_coordination_number": 4.77, "oxygen_bond_angstrom": 1.929, "share_of_its_oxygens_on_Si": 0.33, "share_of_its_oxygens_on_Hf": 0.44}, "Ti": {"effective_coordination_number": 4.47, "oxygen_bond_angstrom": 1.879, "share_of_its_oxygens_on_Si": 0.15, "share_of_its_oxygens_on_Hf": 0.73}}, "Si_O_Si_bridges": 43, "oxygens_on_one_Si": 10, "O_O_bonds": 0}, "structure_from_the_learned_potentials": {"cell_angstrom": [10.5, 10.5, 29.0], "elements": "O O O Si O O Si O O Si Si Si O O Si Si O Si O Si O Si Si Si O O Si O Si O O O Si Si O O Si O O Si O O Si O O O O O O O O O O Si O Si Si O O Si O O O O O O O O Si O O O O Hf Hf O O O O O O O O Hf Hf O O Hf O O O Hf O O O O Hf Hf O O O O Hf O Hf O O O Hf O Hf Hf O O O O O Hf Hf Hf O O O Hf Hf O O Hf O Hf O O O Hf O Hf O O O O Hf O Hf O Ta O Ti Ti O O O O Ta O O O O O O Ti O O Ti O Ti O Ti O O", "tags": "0110111100111100010000100000110111010111101111010000110011100111100010102121122122212112121111111122221112222122121112211221221112222211211222111111111111111111111111111", "positions_angstrom": [[9.99, 1.163, 5.258], [5.974, 1.783, 10.221], [9.67, 10.398, 18.002], [6.334, 0.602, 7.048], [10.376, 8.316, 9.195], [7.978, 5.583, 12.388], [8.781, 2.924, 10.994], [0.737, 9.044, 11.468], [8.33, 4.993, 7.75], [7.31, 4.896, 9.014], [0.201, 1.71, 9.16], [4.063, 8.685, 9.586], [7.211, 10.177, 11.127], [1.249, 2.582, 10.049], [10.016, 8.405, 7.638], [2.273, 7.023, 6.868], [2.165, 5.665, 5.97], [7.547, 6.815, 11.411], [5.89, 4.426, 8.334], [10.462, 2.546, 6.047], [2.137, 4.033, 8.039], [7.879, 7.685, 5.824], [3.778, 4.48, 11.702], [8.198, 4.75, 6.134], [9.816, 9.944, 7.138], [5.176, 10.099, 6.496], [4.969, 8.501, 6.718], [7.59, 0.715, 6.029], [6.026, 2.294, 11.761], [7.263, 6.288, 9.879], [8.616, 7.689, 7.262], [5.071, 3.549, 11.945], [1.05, 3.792, 11.103], [9.936, 8.661, 12.407], [2.608, 6.528, 8.393], [7.884, 3.871, 10.084], [9.007, 10.452, 5.813], [2.323, 3.823, 12.126], [3.678, 4.778, 10.106], [6.29, 0.208, 9.908], [10.452, 7.853, 13.721], [3.49, 7.952, 6.273], [4.556, 7.32, 12.258], [8.805, 7.842, 11.552], [9.301, 1.772, 9.991], [4.198, 5.301, 15.76], [8.546, 9.016, 5.061], [10.063, 3.611, 11.745], [6.987, 0.029, 8.413], [0.841, 7.789, 6.917], [8.214, 6.169, 5.291], [1.482, 3.083, 5.686], [3.96, 7.63, 10.785], [2.613, 5.43, 16.205], [6.249, 7.796, 5.98], [5.566, 3.624, 6.935], [2.399, 5.149, 9.187], [6.16, 7.454, 11.972], [0.746, 0.234, 9.303], [2.477, 4.132, 6.454], [10.492, 2.224, 7.63], [5.108, 2.028, 15.865], [4.826, 10.036, 10.032], [2.503, 9.022, 9.318], [5.725, 1.162, 12.859], [5.664, 2.043, 7.248], [4.088, 3.887, 6.307], [4.992, 8.235, 8.307], [1.004, 9.265, 9.882], [6.736, 4.058, 5.887], [1.124, 5.165, 10.21], [9.41, 3.754, 5.704], [3.582, 0.314, 21.925], [8.904, 0.256, 19.879], [2.17, 5.571, 22.41], [2.722, 2.017, 20.3], [1.953, 7.571, 18.379], [8.79, 2.072, 23.89], [8.792, 9.068, 23.891], [7.587, 9.134, 20.264], [1.054, 0.321, 22.125], [6.306, 3.822, 22.125], [0.732, 9.072, 23.937], [2.984, 3.863, 19.494], [10.086, 0.32, 23.517], [10.075, 1.819, 20.061], [10.218, 8.997, 19.968], [2.17, 9.071, 22.411], [4.931, 1.234, 18.488], [8.791, 5.572, 23.892], [6.594, 9.304, 13.981], [9.806, 3.746, 19.798], [2.533, 5.59, 20.371], [8.862, 9.112, 15.657], [1.12, 3.621, 18.805], [3.174, 0.101, 15.428], [6.413, 8.156, 18.881], [3.729, 0.263, 19.82], [8.834, 7.315, 21.933], [3.54, 9.068, 23.883], [8.834, 0.316, 21.934], [0.732, 2.072, 23.938], [10.277, 7.593, 15.715], [1.944, 6.812, 15.63], [3.31, 7.39, 19.758], [6.306, 0.323, 22.125], [3.581, 3.818, 21.927], [1.053, 3.821, 22.122], [4.834, 7.321, 23.512], [6.643, 4.082, 16.979], [7.422, 9.072, 22.418], [2.168, 2.072, 22.41], [4.934, 3.938, 18.852], [5.98, 2.071, 23.938], [7.88, 4.112, 19.26], [4.925, 6.633, 18.843], [7.35, 1.657, 20.198], [4.833, 0.32, 23.511], [10.086, 3.82, 23.516], [1.076, 9.278, 18.371], [6.484, 6.616, 14.514], [1.055, 7.32, 22.124], [6.307, 7.322, 22.127], [6.515, 2.648, 18.681], [4.834, 3.82, 23.511], [5.98, 5.57, 23.939], [2.328, 9.211, 20.305], [2.968, 8.65, 15.145], [10.199, 5.735, 20.16], [7.42, 2.072, 22.417], [3.539, 2.069, 23.881], [3.541, 5.572, 23.882], [0.734, 5.57, 23.937], [10.086, 7.32, 23.516], [6.614, 6.656, 17.132], [8.318, 5.536, 17.637], [3.583, 7.316, 21.926], [2.545, 2.447, 17.128], [1.04, 9.068, 16.303], [8.831, 3.819, 21.934], [7.421, 5.572, 22.419], [5.98, 9.073, 23.938], [6.432, 8.254, 15.696], [7.743, 6.64, 19.457], [7.382, 0.11, 13.02], [4.537, 8.289, 16.194], [5.07, 5.315, 17.412], [0.748, 3.126, 16.958], [1.412, 4.379, 15.843], [9.647, 3.969, 17.565], [6.878, 9.329, 17.372], [9.647, 7.162, 17.787], [8.932, 0.434, 16.322], [2.651, 0.009, 18.128], [9.229, 10.057, 12.892], [7.66, 1.653, 17.237], [7.703, 2.344, 12.079], [3.048, 5.219, 17.789], [3.857, 8.23, 13.405], [6.739, 2.559, 15.63], [7.008, 3.766, 14.343], [7.81, 1.121, 14.773], [9.408, 7.293, 19.937], [8.935, 5.91, 15.555], [7.694, 5.428, 14.174], [4.077, 5.795, 12.568], [3.682, 1.142, 16.797], [4.804, 8.998, 19.751], [10.343, 1.636, 16.086]]}, "structure_after_r2SCAN": {"cell_angstrom": [10.5, 10.5, 29.0], "elements": "O O O Si O O Si O O Si Si Si O O Si Si O Si O Si O Si Si Si O O Si O Si O O O Si Si O O Si O O Si O O Si O O O O O O O O O O Si O Si Si O O Si O O O O O O O O Si O O O O Hf Hf O O O O O O O O Hf Hf O O Hf O O O Hf O O O O Hf Hf O O O O Hf O Hf O O O Hf O Hf Hf O O O O O Hf Hf Hf O O O Hf Hf O O Hf O Hf O O O Hf O Hf O O O O Hf O Hf O Ta O Ti Ti O O O O Ta O O O O O O Ti O O Ti O Ti O Ti O O", "tags": "0110111100111100010000100000110111010111101111010000110011100111100010102121122122212112121111111122221112222122121112211221221112222211211222111111111111111111111111111", "positions_angstrom": [[9.99, 1.163, 5.258], [6.014, 1.726, 10.281], [9.894, 10.085, 17.92], [6.334, 0.602, 7.048], [10.384, 8.315, 9.191], [8.042, 5.469, 12.306], [8.812, 2.923, 10.969], [0.795, 8.96, 11.451], [8.33, 4.993, 7.75], [7.31, 4.896, 9.014], [0.218, 1.694, 9.15], [4.085, 8.67, 9.593], [7.257, 10.098, 11.122], [1.268, 2.572, 10.027], [10.016, 8.405, 7.638], [2.273, 7.023, 6.868], [2.165, 5.665, 5.97], [7.587, 6.746, 11.402], [5.89, 4.426, 8.334], [10.462, 2.546, 6.047], [2.137, 4.033, 8.039], [7.879, 7.685, 5.824], [3.819, 4.409, 11.688], [8.198, 4.75, 6.134], [9.816, 9.944, 7.138], [5.176, 10.099, 6.496], [4.969, 8.501, 6.718], [7.59, 0.715, 6.029], [6.104, 2.242, 11.815], [7.257, 6.281, 9.868], [8.616, 7.689, 7.262], [5.099, 3.466, 11.967], [1.085, 3.768, 11.096], [10.012, 8.53, 12.379], [2.608, 6.528, 8.393], [7.899, 3.853, 10.057], [9.007, 10.452, 5.813], [2.363, 3.766, 12.113], [3.709, 4.734, 10.095], [6.322, 0.168, 9.923], [10.533, 7.646, 13.643], [3.49, 7.952, 6.273], [4.609, 7.247, 12.227], [8.848, 7.76, 11.531], [9.318, 1.76, 9.974], [4.429, 5.032, 15.684], [8.546, 9.016, 5.061], [10.096, 3.594, 11.729], [6.987, 0.029, 8.413], [0.841, 7.789, 6.917], [8.214, 6.169, 5.291], [1.482, 3.083, 5.686], [4.012, 7.583, 10.763], [2.841, 5.153, 16.122], [6.249, 7.796, 5.98], [5.566, 3.624, 6.935], [2.428, 5.14, 9.186], [6.218, 7.384, 11.995], [0.765, 0.218, 9.313], [2.477, 4.132, 6.454], [10.492, 2.224, 7.63], [5.399, 1.723, 15.973], [4.857, 10.003, 10.065], [2.532, 9.013, 9.316], [5.872, 1.118, 12.952], [5.664, 2.043, 7.248], [4.088, 3.887, 6.307], [4.992, 8.235, 8.307], [1.031, 9.243, 9.873], [6.736, 4.058, 5.887], [1.166, 5.155, 10.225], [9.41, 3.754, 5.704], [3.806, -0.142, 21.846], [9.08, -0.146, 19.791], [2.394, 5.114, 22.331], [2.933, 1.578, 20.222], [2.17, 7.211, 18.242], [9.015, 1.616, 23.811], [9.017, 8.612, 23.812], [7.829, 8.67, 20.215], [1.279, -0.135, 22.046], [6.53, 3.366, 22.046], [0.957, 8.615, 23.858], [3.195, 3.384, 19.339], [10.311, -0.136, 23.438], [10.254, 1.407, 20.006], [10.422, 8.621, 19.892], [2.395, 8.614, 22.332], [5.16, 0.81, 18.48], [9.016, 5.116, 23.813], [6.689, 9.203, 14.031], [9.997, 3.343, 19.764], [2.757, 5.116, 20.275], [9.006, 8.836, 15.619], [1.285, 3.236, 18.773], [3.341, -0.095, 15.432], [6.611, 7.736, 18.853], [3.942, -0.188, 19.764], [9.058, 6.859, 21.854], [3.765, 8.612, 23.804], [9.059, -0.14, 21.855], [0.956, 1.615, 23.859], [10.448, 7.305, 15.621], [2.147, 6.525, 15.548], [3.48, 6.917, 19.658], [6.531, -0.133, 22.046], [3.805, 3.362, 21.848], [1.277, 3.364, 22.043], [5.058, 6.864, 23.433], [6.916, 3.785, 16.912], [7.646, 8.616, 22.339], [2.393, 1.616, 22.331], [5.155, 3.539, 18.71], [6.204, 1.615, 23.859], [8.111, 3.688, 19.17], [5.15, 6.198, 18.811], [7.532, 1.238, 20.106], [5.058, -0.136, 23.432], [10.311, 3.364, 23.437], [1.279, 8.906, 18.322], [6.706, 6.471, 14.464], [1.28, 6.864, 22.045], [6.532, 6.866, 22.048], [6.734, 2.251, 18.573], [5.058, 3.364, 23.432], [6.205, 5.114, 23.86], [2.523, 8.762, 20.222], [3.149, 8.438, 15.176], [10.391, 5.345, 20.05], [7.645, 1.616, 22.338], [3.763, 1.613, 23.802], [3.765, 5.116, 23.803], [0.958, 5.113, 23.858], [10.31, 6.864, 23.437], [6.828, 6.355, 17.07], [8.544, 5.191, 17.558], [3.807, 6.86, 21.846], [2.874, 2.227, 17.267], [1.207, 8.782, 16.23], [9.056, 3.363, 21.855], [7.646, 5.115, 22.34], [6.205, 8.617, 23.859], [6.664, 8.046, 15.708], [7.955, 6.208, 19.383], [7.475, -0.029, 13.019], [4.75, 8.076, 16.175], [5.295, 4.974, 17.342], [1.003, 2.834, 16.905], [1.706, 4.033, 15.747], [9.908, 3.679, 17.442], [7.082, 9.005, 17.444], [9.841, 6.856, 17.71], [9.227, 0.177, 16.238], [2.846, -0.346, 18.07], [9.326, 9.915, 12.907], [7.95, 1.351, 17.146], [7.772, 2.326, 12.067], [3.256, 4.91, 17.709], [3.942, 8.15, 13.389], [6.967, 2.336, 15.535], [7.072, 3.609, 14.285], [8.093, 0.968, 14.705], [9.602, 6.913, 19.853], [9.131, 5.629, 15.469], [7.852, 5.239, 14.098], [4.128, 5.73, 12.54], [3.913, 0.847, 16.828], [4.989, 8.546, 19.7], [10.681, 1.33, 16.026]]}, "run_times": ["melt and quench of 2 cells with the learned potential PET-MAD, 64 runs (169 atoms): 2,321 to 8,262 s each on 4 vCPUs (AMD EPYC, Intel Xeon).", "r²SCAN relaxation, 128 runs (169 atoms): 108 to 1,834 s each on 16 vCPUs (AMD EPYC, Intel Xeon).", "HSE06 single point, 4 runs (169 atoms): 456 to 996 s each on 16 vCPUs (AMD EPYC, Intel Xeon)."]}